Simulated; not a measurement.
{"formula": "YMgNi", "space_group": "P-62m", "property": "plasma frequency and Fermi velocity", "method": {"name": "r²SCAN", "program": "The DFT code and BoltzTraP2 26.3.1", "known_error": "In our tests on 28 metals, its plasma frequencies missed the measured ones by 13% in the median and were mostly too high, most of all in the magnets Fe and FeSn, at 1.7 and 2.6 times the measured."}, "notes": ["BoltzTraP2 interpolated the bands from 252 irreducible k-points. The sums over the Fermi surface are at 300 K, without spin–orbit coupling. The plasma frequency is Drude's, unscreened. All electrons are taken to have one mean free path λ, which isn't calculated. Correlations that make electrons heavier are left out."], "values": {"plasma_frequency_eV": 3.2, "rms_fermi_velocity_1e5_m_per_s": 2.88, "resistivity_times_mean_free_path_1e-16_ohm_m2": 15.8, "lowest_plasma_frequency_eV": 2.6, "highest_plasma_frequency_eV": 4.15, "resistivity_times_mean_free_path_along_best_axis_1e-16_ohm_m2": 9.47, "resistivity_times_mean_free_path_along_worst_axis_1e-16_ohm_m2": 23.7}, "structure": {"cell": {"a": 7.287, "c": 3.922}, "sites": [["Y", "3f", 0.4131, 0, 0], ["Mg", "3g", 0.7587, 0, 0.5], ["Ni", "1a", 0, 0, 0], ["Ni", "2d", "1/3", "2/3", 0.5]], "relaxed_in": "r²SCAN", "starting_structure": "a calculated one from the Alexandria database"}, "ground_state": {"method": "r²SCAN", "program": "dft", "energy_above_hull_meV_per_atom": 33, "magnetic_order": "none"}, "notes_on_the_results": {"notes": ["The plasma frequency is 2.60 eV in the ab plane and 4.15 along c, with a root mean square of 3.20. On their own k-mesh, these sums have 0.94 states per eV and atom at the Fermi level.", "The resistivity times λ is 23.7 × 10⁻¹⁶ Ω m² in the ab plane and 9.47 along c, with a harmonic mean of 15.8.", "The remaining notes are on the crystal's structure and ground state.", "The crystal lies 33 meV per atom above another structure of this formula, one built by analogy in space group Cmcm."]}, "run_times": {"this_property": ["r²SCAN single point with band energies, 2 runs (9 atoms, 360 k-points): 38 s (bands at 56 k-points) and 41 s (bands at 108 k-points) on 4 vCPUs (Intel Xeon).", "r²SCAN single point with band energies, 3 runs (9 atoms, 360 k-points): from 8 s (bands at 252 k-points) to 11 s (bands at 320 k-points) on 16 vCPUs (AMD EPYC), summing to 28 s.", "BoltzTraP2, band interpolation and Boltzmann transport, 3 runs (9 atoms, 7 bands): from 4 s (56 irreducible k-points) to 6 s (108 irreducible k-points) on 4 vCPUs (AMD EPYC), summing to 15 s.", "Together these used 14 vCPU-minutes."]}}